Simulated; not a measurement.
{"formula": "Cs5NaAs2", "space_group": "P6_3/mmc", "property": "relaxed structure and formation energy", "method": {"name": "r²SCAN+rVV10", "program": "dft"}, "notes": ["A learned potential took the relaxation's first steps, and DFT finished it. No distortion of lower symmetry was looked for, except any that an order of spins or orbitals brings, so the crystal may be unstable against one.", "The hull is built from a list of measured and predicted phases of these elements, in the same method. Most of those were relaxed by a learned potential and then loosely by DFT, which in a few left the potential's cell as it was.", "A label such as Cs1 counts that element's sites, in the structure's order.", "The formation energy is relative to bcc Cs, bcc Na and grey As.", "Our list of phases has no other structure of this formula, so none was compared."], "caution": "Some of these results are doubtful; see the notes after them.", "values": {"formation_energy_eV_per_atom": -0.45, "energy_above_hull_meV_per_atom": 29, "cohesive_energy_eV_per_atom": 1.84, "band_gap_eV": 0.22, "gap_is_direct": false, "least_direct_gap_eV": 0.56, "density_g_per_cm3": 3.81, "volume_Å3_per_atom": 45.65, "magnetic_order": "none", "dimensions_of_bonding": 3, "is_polar": false, "nearest_neighbours_Å": {"Na–As": 2.74, "Cs–As": 3.64, "Cs–Na": 3.65}, "neighbours": {"Cs1": "3 Na at 3.65 Å and 8 Cs (2 at 4.16 and 6 at 4.50 Å)", "Cs2": "3 As at 3.65 Å, 6 Cs (3 at 3.96 and 3 at 4.50 Å) and 3 Na at 4.50 Å", "Cs3": "4 As (1 at 3.64 and 3 at 3.92 Å) and 7 Cs (3 at 3.96, 1 at 4.16 and 3 at 4.27 Å) [CsAs₄ tetrahedron]", "Na": "2 As at 2.74 Å (180° apart) and 3 Cs at 3.65 Å", "As": "1 Na at 2.74 Å and 7 Cs (1 at 3.64, 3 at 3.65 and 3 at 3.92 Å)"}, "lowest_mixture_of_other_formulas": [{"formula": "Cs3As", "space_group": "P6_3cm", "share_of_atoms": 0.5, "formation_energy_eV_per_atom": -0.464, "structure_is_from": "the Materials Project"}, {"formula": "Cs2NaAs", "space_group": "P6_3/mmc", "share_of_atoms": 0.5, "formation_energy_eV_per_atom": -0.493, "structure_is_by_analogy": true}], "energy_above_that_mixture_meV_per_atom": 29}, "structure": {"cell": {"a": 6.326, "c": 21.077}, "sites": [["Cs", "2c", "1/3", "2/3", 0.25], ["Cs", "4e", 0, 0, 0.1253], ["Cs", "4f", "1/3", "2/3", 0.0525], ["Na", "2d", "1/3", "2/3", 0.75], ["As", "4f", "1/3", "2/3", 0.62]], "relaxed_in": "r²SCAN+rVV10", "before_relaxation": {"source": "a calculated one from the Alexandria database", "space_group": "P6_3/mmc", "cell": {"a": 6.469, "c": 21.69}, "sites": [["Cs", "2c", "1/3", "2/3", 0.25], ["Cs", "4e", 0, 0, 0.1301], ["Cs", "4f", "1/3", "2/3", 0.0502], ["Na", "2d", "1/3", "2/3", 0.75], ["As", "4f", "1/3", "2/3", 0.6205]]}}, "notes_on_the_results": {"notes": ["With a gap as narrow as this crystal's, r²SCAN+rVV10 can put the wrong valley lowest, as it does in Ge.", "The relaxed crystal is itself among the listed phases, one from Alexandria.", "No moments survive from a start with parallel spins.", "The band gap is indirect, from K to Γ. The least direct gap lies at Γ.", "In r²SCAN+rVV10, a gap as narrow as this crystal's is often half the real one, or less."], "on_the_method": {"known_error": "On compounds with a large volume per atom in our tests, it missed measured formation enthalpies by 0.06 eV per atom and volumes by 1.7% on average. Its competing phases and elements may have used any of our builds. Put on one zero, their energies agreed within 0.13 meV per atom in nine of ten, but about one magnetic run in fifty ended in another state."}}, "run_times": {"relaxation_and_ground_state": ["The learned potential PET-MAD, first guess at the structure, which DFT may not use (16 atoms): 15 s on 4 vCPUs (AMD EPYC).", "r²SCAN+rVV10 single point, 3 runs (16 atoms, 32 k-points): from 20 s (light settings) to 47 s (spin-polarised) on 4 vCPUs (Intel Xeon), summing to 1.7 min.", "r²SCAN+rVV10 relaxation, 2 runs (16 atoms): 9 s (72 k-points, 2 steps) and 22 s (50 k-points, 6 steps) on 16 vCPUs (Intel Xeon).", "r²SCAN+rVV10 single point with band energies, 2 runs (16 atoms, 50 k-points): 5 s (bands at 12 k-points) and 26 s (bands at 45 k-points) on 16 vCPUs.", "Together these used 24 vCPU-minutes."]}}